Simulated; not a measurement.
{"material": "amorphous SiO₂/largely crystalline HfO₂ with an oxide layer of 50% Al and 50% Mg, at 3.6×10¹⁴ cations/cm²", "family": "thinner and thicker dipole layers between amorphous silica and largely crystalline hafnia", "design": {"dopant": "Mg", "codopant": "Al", "share": 50, "cations": 4}, "added_cations_1e14_per_cm2": {"Al": 1.81, "Mg": 1.81}, "method": "Learned potentials made this structure. NEP89 quenched the two films, and PET-MAD relaxed them, and then, with every mass set to 25 u, melted the middle of the stack at 5000 K, held it at 3200 K for 4.5 ps, cooled it to 1400 K in 9 ps and then to 100 K, and relaxed it. r²SCAN at 500 eV (PAW, Γ point, dipole correction) then relaxed it for up to 12 steps, towards 0.12 eV/Å. Atoms tagged 0 stayed where the potentials put them, and those tagged 2 moved as one body. The undoped stacks' and crystalline oxides' values were calculated beforehand in the DFT code, with the same PAW files. A threshold shift is the vacuum step of a blank, which is the same stack with a layer of HfO₂, less this stack's. The blank's layer has as many cations as this one. What HSE06 adds to the blank is taken from a blank with eight. No cell was tested for whether bonds still join the silica to the hafnia.", "check_against_measurements": "At this dose the method failed its check. With La, Al and Y, mean shifts from the blank were 0.165 V off, where predicting no shift gives 0.166, though the three came out in the measured order. From the stack with no layer, which wasn't the check's zero, they were 0.05 V off. The measured values were interpolated or scaled from other doses, and the other elements and quantities are unchecked at this one. Measured with Al alone, in other stacks: +40 mV for each 10¹⁴/cm² (Suarez-Segovia et al., IEEE Electron Device Letters), and +0.12 V for 0.56 nm of its oxide (Zheng et al., IEEE Transactions on Electron Devices, 2022). Measured with Mg alone, in other stacks: −0.2 V (Ritzenthaler et al., ICICDT 2015) and −0.5 V (Sato et al., VLSI Symposium 2008), both at unknown doses.", "limits": "There is no silicon channel, gate metal or fixed charge, and the layer was put at the interface by hand. The potentials have no explicit long-range electrostatics. PET-MAD's energies favour large dipoles more than r²SCAN's do, so it probably exaggerates differences between layers. The slab's free faces can set its gap. The melt's height is fixed by an assumed volume for each oxide, which the added thickness mostly repeats.", "note": "This is one small glass. Its step scatters from glass to glass by 0.6 to 1.2 V, depending on the layer, so only the mean of many is a prediction. A state's shares are as the DFT code divides it among the atoms, and another division would give other shares.", "zero_of_the_shifts": "The blank only adds HfO₂ to HfO₂, which should shift nothing, yet its vacuum step lies 0.21 ± 0.05 V from that of the stack with no layer, for an unknown cause. So the zero of these shifts is unsure by about that much, and those from the blank were mostly more negative than the measured ones. This layer's mean shift is negative from the blank and positive from the stack with no layer, so the calculation doesn't show which way it moves a threshold.", "threshold_shift_of_all_cells_V": {"mean": -0.054, "standard_error": 0.075, "cells": 126, "mean_from_the_stack_with_no_layer": 0.156}, "r2SCAN": {"vacuum_step_hafnia_less_silica_eV": -1.2, "slab_gap_eV": 4.027, "highest_filled_state_shares": {"O": 0.95, "Si": 0.0, "Hf": 0.05, "Al": 0.0, "Mg": 0.0}, "lowest_empty_state_shares": {"O": 0.39, "Si": 0.01, "Hf": 0.58, "Al": 0.0, "Mg": 0.01}, "threshold_shift_V": -0.792, "largest_force_left_eV_per_angstrom": 0.092, "dopants": {"Al": {"effective_coordination_number": 3.88, "oxygen_bond_angstrom": 1.781, "share_of_its_oxygens_on_Si": 0.57, "share_of_its_oxygens_on_Hf": 0.43}, "Mg": {"effective_coordination_number": 4.14, "oxygen_bond_angstrom": 2.06, "share_of_its_oxygens_on_Si": 0.56, "share_of_its_oxygens_on_Hf": 1.0}}, "Si_O_Si_bridges": 39, "oxygens_on_one_Si": 18, "O_O_bonds": 0}, "structure_from_the_learned_potentials": {"cell_angstrom": [10.5, 10.5, 27.0], "elements": "O O O Si O Si O Si O O O Si Si O Si O Si O O Si O O O Si Si O O O Si Si O Si O Si O Si O Si O Si O O Si O Si O O O O Si O O O O O O O O O O Si O Si O Si O O O O O Si O Hf Hf O Hf O O O O O O Hf O Hf Hf O Hf O Hf O O O O O Hf Hf Hf O O Hf O Hf O O O O Hf Hf O O O Hf O O O Hf O O Hf O O O Hf O O O O O O Hf O Hf O O O Hf O O Hf O O Hf O O O O Al Mg O O Al Mg", "tags": "111010011010001111101001000000111001010101100100101101010011110010001110222112122122121111221112111212121121212122121122212221212111212212121221111111111", "positions_angstrom": [[2.601, 5.861, 9.818], [4.798, 2.01, 13.08], [4.489, 10.446, 9.529], [3.048, 6.274, 8.314], [5.799, 6.69, 10.164], [3.704, 4.766, 5.849], [3.866, 1.414, 7.359], [3.41, 1.146, 12.986], [4.766, 5.726, 12.318], [5.513, 8.206, 5.234], [3.616, 4.675, 14.983], [8.765, 9.824, 6.167], [5.03, 0.634, 8.176], [2.208, 0.648, 5.41], [3.431, 9.683, 10.513], [8.202, 9.979, 11.332], [5.8, 7.599, 8.82], [9.808, 9.435, 9.37], [8.315, 1.675, 9.735], [8.962, 6.721, 6.358], [4.49, 3.183, 17.0], [8.94, 5.704, 7.638], [10.147, 10.12, 5.322], [1.238, 7.084, 16.628], [7.987, 1.631, 8.153], [7.657, 6.452, 5.387], [0.04, 3.918, 8.795], [5.44, 9.821, 7.284], [5.764, 9.775, 5.677], [8.961, 4.293, 8.434], [4.004, 8.318, 11.208], [8.438, 8.914, 10.154], [0.728, 1.271, 9.317], [3.611, 1.467, 5.759], [2.461, 5.691, 5.246], [4.933, 4.22, 15.855], [8.666, 0.412, 7.356], [8.338, 2.925, 10.817], [1.766, 6.825, 7.492], [0.728, 10.14, 8.993], [6.324, 6.992, 7.431], [8.14, 4.258, 9.85], [1.707, 5.11, 10.943], [6.371, 1.542, 8.226], [6.106, 6.777, 5.826], [0.005, 7.97, 13.002], [8.414, 3.063, 7.504], [5.112, 5.533, 5.423], [1.96, 9.476, 9.856], [1.471, 6.856, 5.884], [7.05, 8.682, 9.255], [3.217, 0.336, 11.635], [4.819, 0.511, 5.082], [6.163, 7.829, 12.594], [8.879, 8.308, 6.763], [2.27, 5.101, 12.443], [3.632, 4.993, 7.469], [3.628, 3.132, 5.436], [2.15, 5.817, 16.95], [9.94, 2.811, 11.188], [9.799, 6.83, 11.968], [8.855, 7.502, 10.847], [1.202, 9.896, 5.829], [1.726, 8.403, 5.349], [5.128, 7.123, 11.574], [1.096, 9.805, 7.433], [4.09, 7.516, 8.512], [7.354, 10.024, 5.35], [7.357, 2.903, 12.073], [1.803, 3.516, 10.509], [0.494, 2.779, 9.916], [10.402, 6.494, 5.616], [4.139, 9.4, 21.484], [9.396, 9.395, 21.496], [5.286, 0.647, 21.918], [9.294, 7.331, 14.718], [9.219, 4.123, 17.37], [0.36, 2.395, 20.099], [1.194, 10.446, 15.877], [5.611, 5.899, 20.099], [5.282, 4.15, 21.913], [1.591, 3.722, 18.285], [4.135, 5.896, 21.483], [8.142, 2.395, 19.913], [5.502, 9.527, 17.905], [1.477, 0.647, 20.381], [6.822, 4.108, 18.291], [3.828, 4.2, 13.138], [1.92, 2.56, 16.122], [7.303, 5.889, 17.532], [0.363, 9.397, 20.101], [8.137, 5.899, 19.912], [1.529, 0.694, 18.321], [4.029, 0.318, 17.145], [3.976, 8.202, 17.375], [1.472, 7.646, 20.377], [2.952, 2.157, 17.775], [3.184, 9.416, 15.903], [7.552, 6.691, 15.598], [2.846, 0.652, 21.857], [8.017, 0.102, 15.728], [0.039, 7.641, 21.911], [0.591, 4.217, 16.607], [5.282, 7.647, 21.914], [6.446, 9.449, 16.104], [6.673, 0.63, 18.321], [8.1, 0.647, 21.874], [6.233, 7.988, 14.526], [4.136, 2.396, 21.486], [4.391, 8.505, 14.663], [2.885, 5.893, 19.894], [8.961, 6.108, 13.168], [1.473, 4.145, 20.379], [2.891, 9.408, 19.896], [5.902, 3.758, 14.592], [5.617, 9.4, 20.104], [8.034, 2.494, 17.77], [5.413, 5.589, 16.692], [2.842, 4.148, 21.852], [9.394, 2.393, 21.496], [0.357, 5.894, 20.096], [1.019, 8.018, 17.946], [8.097, 7.648, 21.869], [6.727, 4.148, 20.395], [0.039, 4.144, 21.914], [7.467, 0.879, 13.834], [2.889, 2.395, 19.895], [7.302, 1.95, 16.062], [2.843, 7.649, 21.846], [2.83, 0.115, 14.116], [0.175, 9.927, 17.537], [9.275, 0.857, 17.295], [9.391, 5.893, 21.495], [2.355, 2.404, 13.194], [8.096, 4.146, 21.869], [8.146, 9.405, 19.913], [0.941, 1.751, 14.564], [0.043, 0.644, 21.916], [9.443, 8.976, 16.165], [6.731, 0.648, 20.398], [6.61, 7.619, 18.26], [5.616, 2.397, 20.105], [6.726, 7.648, 20.396], [10.362, 3.282, 14.938], [8.056, 8.966, 14.08], [10.154, 0.323, 13.669], [0.279, 5.869, 11.104], [8.576, 10.318, 12.937], [3.823, 6.268, 17.925], [10.389, 6.261, 16.104], [1.685, 8.013, 15.37], [6.56, 2.393, 13.571], [1.006, 9.347, 13.95]]}, "structure_after_r2SCAN": {"cell_angstrom": [10.5, 10.5, 27.0], "elements": "O O O Si O Si O Si O O O Si Si O Si O Si O O Si O O O Si Si O O O Si Si O Si O Si O Si O Si O Si O O Si O Si O O O O Si O O O O O O O O O O Si O Si O Si O O O O O Si O Hf Hf O Hf O O O O O O Hf O Hf Hf O Hf O Hf O O O O O Hf Hf Hf O O Hf O Hf O O O O Hf Hf O O O Hf O O O Hf O O Hf O O O Hf O O O O O O Hf O Hf O O O Hf O O Hf O O Hf O O O O Al Mg O O Al Mg", "tags": "111010011010001111101001000000111001010101100100101101010011110010001110222112122122121111221112111212121121212122121122212221212111212212121221111111111", "positions_angstrom": [[2.633, 5.85, 9.814], [4.864, 2.016, 13.014], [4.5, 10.437, 9.518], [3.048, 6.274, 8.314], [5.808, 6.671, 10.141], [3.704, 4.766, 5.849], [3.866, 1.414, 7.359], [3.47, 1.17, 12.916], [4.796, 5.761, 12.313], [5.513, 8.206, 5.234], [3.675, 4.68, 14.913], [8.765, 9.824, 6.167], [5.03, 0.634, 8.176], [2.208, 0.648, 5.41], [3.439, 9.682, 10.493], [8.211, 9.961, 11.262], [5.795, 7.594, 8.811], [9.819, 9.419, 9.333], [8.329, 1.689, 9.728], [8.962, 6.721, 6.358], [4.578, 3.198, 16.909], [8.94, 5.704, 7.638], [10.147, 10.12, 5.322], [1.348, 7.073, 16.497], [7.987, 1.631, 8.153], [7.657, 6.452, 5.387], [0.04, 3.918, 8.795], [5.44, 9.821, 7.284], [5.764, 9.775, 5.677], [8.961, 4.293, 8.434], [4.027, 8.33, 11.194], [8.444, 8.889, 10.099], [0.734, 1.26, 9.306], [3.611, 1.467, 5.759], [2.461, 5.691, 5.246], [5.005, 4.241, 15.768], [8.666, 0.412, 7.356], [8.368, 2.938, 10.809], [1.766, 6.825, 7.492], [0.735, 10.131, 8.987], [6.324, 6.992, 7.431], [8.158, 4.271, 9.853], [1.737, 5.089, 10.923], [6.371, 1.542, 8.226], [6.106, 6.777, 5.826], [0.055, 7.965, 12.888], [8.414, 3.063, 7.504], [5.112, 5.533, 5.423], [1.962, 9.461, 9.852], [1.471, 6.856, 5.884], [7.036, 8.682, 9.232], [3.214, 0.362, 11.577], [4.819, 0.511, 5.082], [6.242, 7.85, 12.518], [8.879, 8.308, 6.763], [2.306, 5.084, 12.418], [3.632, 4.993, 7.469], [3.628, 3.132, 5.436], [2.258, 5.814, 16.84], [9.969, 2.808, 11.17], [9.828, 6.814, 11.883], [8.875, 7.472, 10.764], [1.202, 9.896, 5.829], [1.726, 8.403, 5.349], [5.164, 7.141, 11.551], [1.096, 9.805, 7.433], [4.09, 7.516, 8.512], [7.354, 10.024, 5.35], [7.396, 2.922, 12.062], [1.837, 3.5, 10.469], [0.514, 2.772, 9.894], [10.402, 6.494, 5.616], [4.268, 9.397, 21.348], [9.525, 9.392, 21.36], [5.415, 0.644, 21.782], [9.37, 7.315, 14.625], [9.324, 4.127, 17.247], [0.488, 2.392, 19.964], [1.263, 10.417, 15.784], [5.74, 5.896, 19.963], [5.411, 4.147, 21.778], [1.686, 3.715, 18.157], [4.264, 5.894, 21.348], [8.271, 2.393, 19.777], [5.608, 9.533, 17.783], [1.606, 0.644, 20.246], [6.922, 4.104, 18.159], [3.892, 4.193, 13.076], [2.016, 2.542, 16.006], [7.415, 5.886, 17.42], [0.491, 9.394, 19.965], [8.266, 5.896, 19.777], [1.632, 0.682, 18.191], [4.134, 0.324, 17.037], [4.092, 8.206, 17.256], [1.6, 7.643, 20.242], [3.046, 2.149, 17.649], [3.262, 9.43, 15.809], [7.648, 6.689, 15.514], [2.974, 0.649, 21.721], [8.129, 0.101, 15.608], [0.168, 7.639, 21.776], [0.694, 4.214, 16.485], [5.41, 7.645, 21.779], [6.57, 9.442, 16.008], [6.789, 0.638, 18.182], [8.229, 0.645, 21.739], [6.308, 7.982, 14.45], [4.265, 2.394, 21.35], [4.495, 8.591, 14.552], [3.014, 5.891, 19.759], [8.999, 6.101, 13.086], [1.602, 4.142, 20.243], [3.019, 9.405, 19.76], [5.963, 3.77, 14.516], [5.746, 9.397, 19.969], [8.126, 2.496, 17.628], [5.505, 5.609, 16.577], [2.971, 4.146, 21.716], [9.522, 2.39, 21.36], [0.486, 5.891, 19.96], [1.13, 8.008, 17.818], [8.225, 7.645, 21.734], [6.856, 4.145, 20.259], [0.168, 4.141, 21.778], [7.496, 0.836, 13.734], [3.018, 2.392, 19.76], [7.413, 1.974, 15.903], [2.972, 7.646, 21.711], [2.89, 0.154, 14.05], [0.246, 9.916, 17.449], [9.378, 0.873, 17.18], [9.52, 5.89, 21.359], [2.415, 2.423, 13.114], [8.224, 4.144, 21.733], [8.274, 9.402, 19.778], [1.011, 1.725, 14.478], [0.172, 0.642, 21.78], [9.545, 8.965, 16.061], [6.86, 0.646, 20.263], [6.73, 7.618, 18.137], [5.745, 2.395, 19.97], [6.855, 7.646, 20.26], [10.445, 3.264, 14.837], [8.124, 8.944, 13.993], [10.181, 0.295, 13.609], [0.307, 5.838, 11.046], [8.614, 10.29, 12.852], [3.925, 6.279, 17.804], [10.499, 6.254, 15.978], [1.805, 7.99, 15.24], [6.628, 2.382, 13.553], [1.075, 9.327, 13.849]]}, "run_times": ["melt and quench of 2 cells with the learned potential PET-MAD, 64 runs (153 atoms): 1,910 to 5,342 s each on 4 vCPUs (AMD EPYC, Intel Xeon).", "r²SCAN relaxation, 128 runs (153 atoms): 105 to 599 s each on 16 vCPUs (AMD EPYC, Intel Xeon).", "HSE06 single point, 3 runs (153 atoms): 315 to 392 s each on 16 vCPUs (AMD EPYC)."]}